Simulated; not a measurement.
{"reaction": "SiH2(OMe2) → SiH2 + Me2O", "what": "Loss of OMe2 from (dimethyl ether)dihydridosilicon as a neutral molecule, in the gas", "ligands": {"OMe2": "dimethyl ether"}, "about": "Each species is calculated as one uncharged molecule in vacuum, in its lowest form found, whatever its form in a real solid, liquid or vapour. Molecules are chosen to fill series, and some have never been made.", "series": ["Loss of OMe2 from MH2(OMe2) as a neutral molecule, in the gas", "Loss of L from SiH2L as a neutral molecule, in the gas"], "method": {"program": "The DFT code, in Gaussian basis sets, with all electrons and scalar relativity (X2C).", "structures": "Shapes, conformers and spins were searched with the learned potential OrbMol-v2. The lowest few of each spin were then relaxed in PBE0-D3(BJ), which also gave the harmonic vibrations. That used x2c-TZVPPall on C and H, and the energies' basis on other atoms.", "energies": "Single points on those structures, each with a search for lower electronic states, in x2c-TZVPPall (quadruple zeta from K on) with added diffuse functions, and with no counterpoise correction. Open shells are unrestricted, and so is a singlet where that lowers it. Each species has the spin that is lowest in ωB97M-V, which is the main method. ωB97M(2) is a double hybrid.", "CCSD(T)": "On restricted Hartree–Fock orbitals, in x2c-TZVPPall, plus MP2's change on going to x2c-QZVPPall with added diffuse functions. Hf to Hg instead have cc-pwCVTZ-PP and cc-pwCVQZ-PP, with core potentials. The valence is correlated, with any shells just under it, and the rest is frozen. It isn't extrapolated to a complete basis.", "thermal_terms": "An ideal gas at 1 bar, of rigid rotors with PBE0-D3(BJ)'s unscaled harmonic vibrations. The entropy of modes under about 100 cm⁻¹ is damped by Grimme's formula. Only one conformer counts, so entropies and free energies of floppy molecules are rough. All the methods share these terms, and the spin–orbit shift.", "charges_and_bond_orders": "Intrinsic charges and spin populations come from the DFT code's own form of intrinsic atomic orbitals, and bond orders are Wiberg–Mayer indices in similar orbitals.", "spin_orbit_coupling": "Only degenerate radicals' first-order lowering is counted, from their PBE0 orbitals, or for a free atom from the DFT code's built-in PBE atom."}, "check_against_measurements": "This reaction counts as unchecked, as the check had too few cases like it. On 25 measured binding enthalpies of neutral ligands (mostly CO on transition metals, and amines and ethers on group 13), ωB97M-V is off by a mean of 13 kJ/mol (12%), and misses the marks that were set beforehand.", "check_of_the_search": "Of 139 random reactions that were searched again, with 2.5 times the effort and other random starts, 0 of 263 species and 2 of 32 saddles came out over 4 kJ/mol lower. The largest fall in a barrier was 41 kJ/mol (13%). The reaction enthalpies moved by a mean of 0.1 kJ/mol (0.04%). That leaves out 1 whose repeat hadn't ended.", "products_less_reactants": {"enthalpy_at_298_K_kJ_per_mol": {"ωB97M-V": 85.0, "PBE0-D3(BJ)": 89.1, "r²SCAN-D4": 90.9, "ωB97M(2)": 86.0, "CCSD(T)": 82.0}, "agreement": "The 5 values agree on its sign. They span 9 kJ/mol, or 10% of ωB97M-V's.", "its_parts_kJ_per_mol": {"ωB97M-V electronic energy": 96.4, "spin–orbit shift": 0.0, "PBE0-D3(BJ) zero-point energy": -15.0, "heating to 298 K": 3.6}, "PBE0-D3(BJ)_entropy_at_298_K_J_per_mol_K": 137, "ωB97M-V_Gibbs_energy_at_1_bar_kJ_per_mol": {"298 K": 44, "500 K": 16, "700 K": -11}, "D3(BJ)_dispersion's_part_of_PBE0's_value_kJ_per_mol": 9.8}, "the_broken_bond_in_PBE0-D3(BJ)": {"ligand": "OMe2", "distances_Å": {"Si–O": 1.991}, "bond_order": 0.43, "relaxed_force_constant_N_per_m": 91, "ligand's_intrinsic_charge_e": 0.23, "ligand's_Bader_charge_e": -0.01, "electronic_energy_to_part_the_unrelaxed_fragments_kJ_per_mol": 104, "their_relaxation_afterwards_kJ_per_mol": {"the rest": 0, "the ligand": -4}}, "ceilings_on_the_rate": {"method": "A rough ceiling, as no path was searched: the equilibrium constant, times the rate at which the two products would rejoin if every collision of hard spheres 5 Å across did so, and at most kT/h. A barrier to rejoining, a change of spin or the need to line up makes the real rate lower, perhaps by powers of ten. It's the forward rate alone, in the high-pressure limit, so a small molecule at a reactor's pressure can be far slower, and a surface far faster. The rates aren't checked against measurements, and an error of 10 kJ/mol changes one 8-fold at 300 °C. The methods share their entropies, whose error can be tenfold too, and isn't in the spread.", "200 °C": {"log10_of_the_rate_per_s": {"ωB97M-V": 7.8, "PBE0-D3(BJ)": 7.3, "r²SCAN-D4": 7.1, "ωB97M(2)": 7.6, "CCSD(T)": 8.1}, "spread_across_methods_in_powers_of_ten": 1.0, "in_ωB97M-V": {"set_by": "the products' parting", "ΔH_kJ_per_mol": 84, "log10_of_the_prefactor_of_exp(−ΔH/RT)_per_s": 17.0}}, "300 °C": {"log10_of_the_rate_per_s": {"ωB97M-V": 9.3, "PBE0-D3(BJ)": 9.0, "r²SCAN-D4": 8.8, "ωB97M(2)": 9.2, "CCSD(T)": 9.6}, "spread_across_methods_in_powers_of_ten": 0.8, "in_ωB97M-V": {"set_by": "the products' parting", "ΔH_kJ_per_mol": 83, "log10_of_the_prefactor_of_exp(−ΔH/RT)_per_s": 16.9}}, "400 °C": {"log10_of_the_rate_per_s": {"ωB97M-V": 10.4, "PBE0-D3(BJ)": 10.1, "r²SCAN-D4": 10.0, "ωB97M(2)": 10.4, "CCSD(T)": 10.7}, "spread_across_methods_in_powers_of_ten": 0.7, "in_ωB97M-V": {"set_by": "the products' parting", "ΔH_kJ_per_mol": 81, "log10_of_the_prefactor_of_exp(−ΔH/RT)_per_s": 16.7}}}, "species": [{"species": "SiH2(OMe2)", "name": "(dimethyl ether)dihydridosilicon", "formula": "C2H8OSi", "spin": "singlet", "starts_relaxed": {"by the learned potential": 40, "by DFT, until clearly higher": 1}, "in_PBE0-D3(BJ)": {"bonds_to_the_centre": [{"ligand": "H", "count": 2, "distances_Å": {"Si–H": 1.534}, "bond_order": 0.95, "relaxed_force_constant_N_per_m": 221, "ligand's_intrinsic_charge_e": -0.16}, {"ligand": "OMe2", "count": 1, "distances_Å": {"Si–O": 1.991}, "bond_order": 0.43, "relaxed_force_constant_N_per_m": 91, "ligand's_intrinsic_charge_e": 0.23}], "angles_degrees": {"H–Si–H": [93], "H–Si–O": [88, 89]}, "centre's_charge_e": {"intrinsic": 0.08, "Bader": 1.4}, "dipole_moment_D": 4.78, "highest_filled_level_eV": -5.44, "orbital_gap_eV": 4.93, "zero_point_energy_kJ_per_mol": 255.1, "entropy_at_298_K_J_per_mol_K": 335, "strongest_harmonic_infrared_bands_[cm⁻¹,km/mol]": [[769, 85], [932, 76], [977, 69], [1970, 286], [2014, 267]], "atoms_Å": "Si 0.000 0.000 0.000; H 1.482 0.312 -0.243; H -0.045 -1.026 -1.127; C 0.215 1.402 -2.586; O -0.476 1.397 -1.336; C -0.601 2.703 -0.776; H 0.200 0.382 -2.955; H -0.304 2.071 -3.276; H 1.247 1.727 -2.436; H 0.388 3.121 -0.573; H -1.143 3.339 -1.478; H -1.156 2.595 0.152"}}, {"species": "SiH2", "name": "silylene", "formula": "H2Si", "spin": "singlet", "spins_tried": ["singlet", "triplet"], "starts_relaxed": {"by the learned potential": 14, "by DFT, until clearly higher": 6}, "in_PBE0-D3(BJ)": {"bonds_to_the_centre": [{"ligand": "H", "count": 2, "distances_Å": {"Si–H": 1.525}, "bond_order": 0.98, "relaxed_force_constant_N_per_m": 239, "ligand's_intrinsic_charge_e": -0.12}], "angles_degrees": {"H–Si–H": [91]}, "centre's_charge_e": {"intrinsic": 0.23, "Bader": 1.36}, "dipole_moment_D": 0.16, "highest_filled_level_eV": -6.89, "orbital_gap_eV": 3.77, "zero_point_energy_kJ_per_mol": 30.5, "entropy_at_298_K_J_per_mol_K": 208, "strongest_harmonic_infrared_bands_[cm⁻¹,km/mol]": [[1009, 74], [2042, 479]], "atoms_Å": "Si 0.000 0.000 0.000; H -1.239 -0.856 0.246; H 0.580 -1.053 -0.939"}}, {"species": "Me2O", "name": "dimethyl ether", "formula": "C2H6O", "smiles": "COC", "spin": "singlet"}], "run_times": ["search over shapes, conformers and spins, with the learned potential OrbMol-v2, 3 runs (3 to 12 atoms): 11 to 43 s each on 4 vCPUs (AMD EPYC).", "PBE0-D3(BJ) relaxations and vibrations, in the DFT code, 3 runs (3 to 12 atoms): 11 to 47 s each on 4 vCPUs (AMD EPYC, Intel Xeon).", "single points in four functionals, with PBE0's charges and bond orders, in the DFT code, 3 runs (3 to 12 atoms): 11 to 78 s each on 4 vCPUs (AMD EPYC).", "CCSD(T) in a triple-zeta basis, and MP2 in a quadruple-zeta one, in the DFT code, 2 runs (9 to 12 atoms): 9 to 35 s each on 8 vCPUs (AMD EPYC).", "CCSD(T) in a triple-zeta basis, and MP2 in a quadruple-zeta one, in the DFT code (3 atoms): 5 s on 4 vCPUs (AMD EPYC).", "PBE0-D3(BJ) single points of the two unrelaxed fragments, in the DFT code (3 atoms): 10 s on 4 vCPUs (AMD EPYC)."]}